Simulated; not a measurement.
{"formula": "Rh2GaAl", "space_group": "Fm-3m", "property": "relaxed structure and formation energy", "method": {"name": "r²SCAN", "program": "dft", "known_error": "On alloys and other crystals with few anions or none in our tests, it missed measured formation enthalpies by 0.05 eV per atom and volumes by 1.5% on average. Its competing phases and elements may have used one too. Put on one zero, their energies agreed within 0.13 meV per atom in nine of ten, but about one magnetic run in fifty ended in another state."}, "notes": ["A learned potential took the relaxation's first steps, and DFT finished it. No distortion of lower symmetry was looked for, except any that an order of spins or orbitals brings, so the crystal may be unstable against one.", "The hull is built from a list of measured and predicted phases of these elements, in the same method. Most of those were relaxed by a learned potential and then loosely by DFT, which in a few left the potential's cell as it was.", "In our tests the cohesive energies of 22 transition metals missed by 0.4 eV per atom on average, and a compound carries its elements' errors in proportion.", "The states at the Fermi level are averaged over about 0.1 eV.", "The formation energy is relative to fcc Rh, α-Ga and fcc Al."], "structure": {"cell": {"a": 5.977}, "sites": [["Rh", "8c", 0.25, 0.25, 0.25], ["Ga", "4a", 0, 0, 0], ["Al", "4b", 0.5, 0.5, 0.5]], "relaxed_in": "r²SCAN", "before_relaxation": {"source": "a calculated one from the Open Quantum Materials Database", "space_group": "Fm-3m", "cell": {"a": 6.037}, "sites": [["Rh", "8c", 0.25, 0.25, 0.25], ["Ga", "4a", 0, 0, 0], ["Al", "4b", 0.5, 0.5, 0.5]]}}, "values": {"formation_energy_eV_per_atom": -0.945, "energy_above_hull_meV_per_atom": 2, "cohesive_energy_eV_per_atom": 5.27, "band_gap_eV": 0.0, "states_at_fermi_level_per_eV_per_atom": 0.25, "unenhanced_sommerfeld_coefficient_mJ_per_K2_per_mol_of_atoms": 0.59, "density_g_per_cm3": 9.41, "volume_Å3_per_atom": 13.35, "magnetic_order": "none", "dimensions_of_bonding": 3, "is_polar": false, "nearest_neighbours_Å": {"Rh–Al": 2.59, "Rh–Ga": 2.59}, "neighbours": {"Rh": "4 Ga at 2.59 Å, 4 Al at 2.59 Å and 6 Rh at 2.99 Å", "Ga": "8 Rh at 2.59 Å and 6 Al at 2.99 Å", "Al": "8 Rh at 2.59 Å and 6 Ga at 2.99 Å"}, "lowest_mixture_of_other_formulas": [{"formula": "Rh3GaAl2", "space_group": "P4/mmm", "share_of_atoms": 0.75, "formation_energy_eV_per_atom": -1.02, "structure_is_from": "OQMD"}, {"formula": "RhGa", "space_group": "Pm-3m", "share_of_atoms": 0.25, "formation_energy_eV_per_atom": -0.727, "structure_is_from": "the Materials Project"}], "energy_above_that_mixture_meV_per_atom": 2}, "notes_on_the_results": {"notes": ["Another structure of this formula, one built by analogy with a form of Co₂GaAl, in space group P4/mmm, lies 3 meV per atom below the crystal, which counts as a tie, and has nearly the same volume.", "No lower state came from starting with parallel spins."]}, "run_times": {"relaxation_and_ground_state": ["The learned potential PET-MAD, first guess at the structure, which DFT may not use (4 atoms): 10 s on 4 vCPUs (AMD EPYC).", "r²SCAN single point, 4 runs (4 atoms): from 5 s (6×6×6 k-mesh, spin-polarised) to 8 s (9×9×9 k-mesh, spin-polarised, light settings) on 4 vCPUs (AMD EPYC), summing to 24 s.", "r²SCAN relaxation, 2 runs (4 atoms, 4 steps): 8 s (9×9×9 k-mesh) and 16 s (16×16×16 k-mesh) on 4 vCPUs (AMD EPYC).", "r²SCAN single point with band energies (4 atoms, 9×9×9 k-mesh, bands at 145 k-points): 7 s on 4 vCPUs (AMD EPYC).", "Together these used 4.3 vCPU-minutes."]}}